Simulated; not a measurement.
{"formula": "TaAlGe", "space_group": "C2/c", "property": "orbital make-up of the electronic states", "method": {"name": "r²SCAN, with Löwdin's projections of the states", "program": "our DFT code", "known_error": "In our tests on 61 crystals, our DFT code and VASP agreed within 0.05 eV on a centre and 1 point on a share nine times in ten, but another choice of orbitals often changes a share by 10 to 60% of itself, and typically moves a centre by 0.1 eV, or by 0.3 for an early metal's d and 0.7 for a metal's p."}, "notes": ["Our DFT code projects the states on free atoms' orbitals, made orthogonal by Löwdin's method, and our own script averages over energy, so counts and shares are approximate.", "A shell's centre is the mean energy of the middle 80% of its filled states, over all its element's atoms, and its marks are the means around their 10% and 90% points. Its count includes its share of the bonds, so a formally empty shell has one too.", "Energies are from the Fermi level, and states are counted down to −17 eV. A shell may have gaps between its marks, so its centre is a mean and needn't be a level. Weight in a distant band can pull a mark far out, and the centre too.", "Densities of states are of both spins, and are converged to about 5%, except beside narrow peaks and in dips. Those at the Fermi level are averaged over about 0.1 eV, so beside a steep edge they take in its tail.", "The rest of the states lies in shells that aren't named, such as most elements' outer s, or in no orbital, as between the atoms. Most metals' empty p shells aren't projected on, so their neighbours' counts and shares take in part of that weight.", "These states are calculated without spin–orbit coupling, which would split Ta 5d."], "caution": "The crystal's structure or ground state is in some doubt; see the notes after the results.", "structure": {"cell": {"a": 5.069, "b": 8.555, "c": 5.116, "beta": 119.11}, "sites": [["Ta", "4e", 0, 0.1156, 0.25], ["Al", "4e", 0, 0.7769, 0.25], ["Ge", "4e", 0, 0.4467, 0.25]], "relaxed_in": "r²SCAN", "starting_structure": "a calculated one from the Alexandria database"}, "values": {"filled_shells": {"Ta 5d": {"electrons_per_atom": 4.3, "centre_eV": -2.19, "lower_mark_eV": -6.1, "upper_mark_eV": -0.5}, "Al 3p": {"electrons_per_atom": 2.1, "centre_eV": -3.47, "lower_mark_eV": -9.5, "upper_mark_eV": -0.7}, "Ge 4s": {"electrons_per_atom": 1.3, "centre_eV": -8.74, "lower_mark_eV": -11.5, "upper_mark_eV": -3.2}, "Ge 4p": {"electrons_per_atom": 2.7, "centre_eV": -3.89, "lower_mark_eV": -8.1, "upper_mark_eV": -1.4}}, "states_at_the_fermi_level_per_eV_per_atom": 0.3, "mean_states_per_eV_per_atom_in_ranges_from_the_fermi_level": {"−1.5 to 0 eV": 0.61, "−0.3 to 0 eV": 0.35, "0 to 0.3 eV": 0.25, "0 to 1.5 eV": 0.33}, "shares_at_the_fermi_level_percent": {"Ta 5d": 69, "Al 3p": 17, "Ge 4p": 7, "Ge 4s": 2, "the rest": 5}, "states_at_the_fermi_level_per_eV_per_atom_of_its_element": {"Ta 5d": 0.61, "Al 3p": 0.15, "Ge 4s": 0.022, "Ge 4p": 0.064}}, "ground_state": {"method": "r²SCAN", "program": "our DFT code", "energy_above_hull_meV_per_atom": 99, "magnetic_order": "none"}, "notes_on_the_results": {"notes": ["Within 1.5 eV of the Fermi level the density of states, per eV and atom and averaged over about 0.1 eV, is highest (1.00) at −1.05 eV. It stays above half of that from −1.28 to −0.43 eV. Within 1.5 eV of the Fermi level it is lowest (0.22) at +0.50 eV.", "The remaining notes are on the crystal's structure and ground state.", "Another structure of this formula, one from OQMD in space group Fdd2, lies 82 meV per atom below the crystal."]}, "run_times": {"this_property": ["Our DFT code, r²SCAN single point with density of states (6 atoms, 648 k-points, 4,335-point k-mesh for the density of states): 37 s on 16 vCPUs (Intel Xeon)."]}}